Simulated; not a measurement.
{"formula": "WO3", "space_group": "P2_1/c", "property": "a dopant's or impurity's charge states, levels and formation energy", "of": {"defect": "interstitial Fe"}, "series": ["Guests between the atoms in WO3 (P2_1/c)", "Fe between the atoms in different crystals"], "results": {"r²SCAN": {"method": {"name": "r²SCAN supercell at one k-point, searched from several starting structures in PBEsol, corrected for its size, and set against HSE06's band edges", "program": "VASP 6.6.1 for the supercells and the alignment of the band edges, and our DFT code for the host's permittivities, gap in HSE06 and competing phases, with our own scripts for the search, the relaxations and the size correction", "known_error": "As it's run here, against 10 measured levels of interstitials (all in Si or Ge), this method was 0.08 eV off on average, or 7% of the gap (18% at worst), where guessing mid-gap is 27% off. Any that it didn't find in the gap (2) count as at its edge. That passed our mark. The tests of the method as it's run here weren't blind: the calculation, and our rules for which values count, were refined after results on those cases had been seen, though nothing was fitted to them. Formation energies were checked only for 8 interstitial 3d metals in Si, and were 0.43 eV (16%) from measured ones on average, and mostly too low.", "formation_energies": "They are VASP's, all lowered by 0.10 eV, which is our DFT code's difference from it on single points at a charge of +3, each with its own elements. That is because VASP's PAW files here are lighter. At a charge of +5 the shifted energy still lies about 0.16 eV above our DFT code's."}, "values": {"host_band_gap_in_HSE06_eV": 3.1, "stable_charges": [5, 4, 3, 2, 1], "further_charges_may_be_stable": true, "transition_levels": [{"charges": "+5/+4", "above_valence_band_eV": 0.8, "below_conduction_band_eV": 2.3}, {"charges": "+4/+3", "above_valence_band_eV": 0.84, "below_conduction_band_eV": 2.26}, {"charges": "+3/+2", "above_valence_band_eV": 2.51, "below_conduction_band_eV": 0.6}, {"charges": "+2/+1", "above_valence_band_eV": null, "below_conduction_band_eV": null}], "formation_energy_with_fermi_level_at_valence_band_top_eV": {"+5": -9.1, "+4": -8.29, "+3": -7.45, "+2": -4.94, "+1": null}, "formation_energy_with_fermi_level_in_mid_gap_eV": -2.79, "growth_for_these_energies": {"favours_the_defect": "most", "chemical_potentials_from_elements_at_0_K_eV": {"Fe": -0.79}, "in_equilibrium_with": ["solid Fe₂O₃ from the Materials Project", "solid W₉O₂₆ (structure by analogy)"]}, "unpaired_electrons": {"+5": 3, "+4": 4, "+3": 5, "+2": 4}, "capture_of_a_carrier": {"charge_before": 4, "captures": "electron", "zero_phonon_line_eV": 2.26, "relaxation_energy_eV": 1.8, "mean_phonon_energy_meV": null, "huang_rhys_factor": null, "classical_barrier_to_nonradiative_capture_eV": null, "emission_peak_if_radiative_eV": null, "emission_width_at_300_K_eV": null}}, "bader_charges": {"method": "Bader's partition of r²SCAN's density in our DFT code, on VASP's structures and spins, in units of e. They are usually much smaller than formal charges.", "by_the_cell's_charge": {"+5": {"guest": 1.95, "nearest_neighbours": [{"element": "O", "count": 6, "mean_charge": -1.02, "in_the_perfect_crystal": -1.06}]}, "+4": {"guest": 1.89, "nearest_neighbours": [{"element": "O", "count": 4, "mean_charge": -1.06, "in_the_perfect_crystal": -1.05}]}, "+3": {"guest": 1.88, "nearest_neighbours": [{"element": "O", "count": 6, "mean_charge": -1.14, "in_the_perfect_crystal": -1.06}]}, "+2": {"guest": 1.57, "nearest_neighbours": [{"element": "O", "count": 5, "mean_charge": -1.16, "in_the_perfect_crystal": -1.07}]}}}, "second_code": {"method": "Our DFT code repeated the stable states in r²SCAN as single points on VASP's structures and spins, with its own PAW files and its own energies of the elements. It then searched each for a lower electronic state, with the spin free and the atoms held. The structures, the band edges, any change in a larger supercell and any hydrogen-like estimate are taken from the first calculation, so those aren't checked.", "levels_above_valence_band": {"(+5/+4)": {"VASP_eV": 0.8, "dft_eV": 0.83, "difference_as_percent_of_the_gap": 0.8}, "(+4/+3)": {"VASP_eV": 0.84, "dft_eV": 0.98, "difference_as_percent_of_the_gap": 4.4}, "(+3/+2)": {"VASP_eV": 2.51, "dft_eV": 2.58, "difference_as_percent_of_the_gap": 2.4}}, "formation_energy_from_the_elements_in_mid_gap": {"VASP_eV": -3.48, "dft_eV": -3.58, "difference_as_percent": -2.8}, "search_by_charge": {"+5": "It found no state more than 0.05 eV lower.", "+4": "It found no state more than 0.05 eV lower.", "+3": "It found no state more than 0.05 eV lower.", "+2": "It found no state more than 0.05 eV lower."}}}, "HSE06": {"method": {"name": "HSE06 supercell at one k-point, with the atoms relaxed from where r²SCAN left them after a search in PBEsol, and also from where the other hybrid did, and corrected for its size", "program": "Our DFT code, after the semilocal runs in VASP 6.6.1, with our own scripts for the search, the relaxations and the size correction", "known_error": "As it's run here, against 9 measured levels of interstitials (all in Si or Ge), this method was 0.13 eV off on average, or 12% of the gap (28% at worst), where guessing mid-gap is 26% off. Any that it didn't find in the gap (2) count as at its edge. That missed our pass mark, since it lacked over a fifth of the levels. It gave no value for 1 more. The tests of the method as it's run here weren't blind: the calculation, and our rules for which values count, were refined after results on those cases had been seen, though nothing was fitted to them."}, "values": {"host_band_gap_eV": 3.17, "stable_charges": null, "transition_levels": [{"charges": "+4/+3", "above_valence_band_eV": 0.53, "below_conduction_band_eV": 2.64}, {"charges": "+3/+2", "above_valence_band_eV": 2.31, "below_conduction_band_eV": 0.85}, {"charges": "+2/+1", "above_valence_band_eV": 2.97, "below_conduction_band_eV": 0.19, "doubt": "One of its states may have a widely spread carrier, so it is less sure"}, {"charges": "+1/0", "above_valence_band_eV": null, "below_conduction_band_eV": null}]}}, "DD-RSH-CAM": {"method": {"name": "DD-RSH-CAM supercell at one k-point, with the atoms relaxed from where r²SCAN left them after a search in PBEsol, and also from where the other hybrid did, and corrected for its size", "program": "Our DFT code, after the semilocal runs in VASP 6.6.1, with our own scripts for the search, the relaxations and the size correction", "known_error": "As it's run here, against 9 measured levels of interstitials (all in Si or Ge), this method was 0.23 eV off on average, or 20% of the gap (54% at worst), and mostly too high, where guessing mid-gap is 26% off. Any that it didn't find in the gap (2) count as at its edge. That missed our pass mark, since it lacked over a fifth of the levels. It gave no value for 1 more. The tests of the method as it's run here weren't blind: the calculation, and our rules for which values count, were refined after results on those cases had been seen, though nothing was fitted to them."}, "values": {"host_band_gap_eV": 3.86, "stable_charges": null, "transition_levels": [{"charges": "+3/+2", "above_valence_band_eV": 3.13, "below_conduction_band_eV": 0.73}, {"charges": "+2/+1", "above_valence_band_eV": 3.42, "below_conduction_band_eV": 0.44, "doubt": "One of its states may have a widely spread carrier, so it is less sure"}, {"charges": "+1/0", "above_valence_band_eV": null, "below_conduction_band_eV": null}]}}}, "agreement": "This defect has no settled list of stable charges in HSE06 or DD-RSH-CAM, so the functionals aren't compared on those, or on whether it has donor or acceptor levels. Of the levels that can be compared, (+4/+3) differs most: r²SCAN and HSE06 put it 27% and 17% of the way up their gaps, and differ by 10% of the gap. Levels that aren't settled in r²SCAN, HSE06 and DD-RSH-CAM are left out of this comparison, and may differ more. These results aren't independent: the hybrids start from r²SCAN's structures and spins, or from each other's, and try no other charge, and r²SCAN takes HSE06's band edges. At a charge of +4 the two hybrids ended in different structures. Each tried the other's only where its notes say so, and no value of r²SCAN's comes from either. At a charge of +6 their spins differ, with a net moment of 4 μB in HSE06 and 8 μB in DD-RSH-CAM. At a charge of +5 their spins differ, with a net moment of 3 μB in r²SCAN, 3 μB in HSE06 and 7 μB in DD-RSH-CAM. At a charge of +4 their spins differ, with a net moment of 4 μB in r²SCAN, 4 μB in HSE06 and 6 μB in DD-RSH-CAM.", "formation_energy_from_the_elements_in_mid_gap": {"about": "The guest comes from its element at 0 K, and any atom that it replaces returns to its own, so no compound limits their chemical potentials. The Fermi level is in the middle of HSE06's gap, and each method has its own lowest charge there. The elements have r²SCAN's structures and magnetic orders in each method, but for weak moments and moves worth under 0.05 eV, and any change that r²SCAN found in a larger supercell is added in each. Unless it's noted otherwise, the r²SCAN and rev-vdW-DF2 values are VASP's, shifted by our DFT code's difference from it on single points in r²SCAN. The HSE06 value comes from the same code and supercells as its levels, with no dispersion forces. The rev-vdW-DF2 value comes from single points in VASP on r²SCAN's structures and spins, at each charge within 0.5 eV of the lowest in r²SCAN. HSE06's and rev-vdW-DF2's formation energies haven't been checked against measurements. HSE06's value rests on elemental Fe, and a hybrid is poorly suited to a magnetic metal.", "r²SCAN": {"program": "VASP, shifted towards our DFT code", "charge": 3, "energy_eV": -3.58}, "HSE06": {"program": "our DFT code", "charge": 3, "energy_eV": -3.85, "by_charge_with_fermi_level_at_valence_band_top_eV": {"+4": -9.13, "+3": -8.6, "+2": -6.29, "+1": -3.31}}, "rev-vdW-DF2": {"program": "VASP, shifted towards our DFT code", "charge": 3, "energy_eV": -3.05}, "agreement": {"on_the_sign": "they agree", "spread_eV": 0.8, "spread_as_percent_of_the_mean_size": 23}}, "explaining_quantities": {"about": "These are for the first supercell, and the charges that came out stable, except those whose energy is only an estimate. Each functional relaxes from the last one's structure, and stops once it's predicted to gain under 8 meV more (16 in r²SCAN, after its first step), so distances may be a few hundredths of an Å off its own minimum, or still the last one's. One k-point can split bonds that should be equal, by as much as 6% for a soft centre in a narrow gap, and so a splitting of that size doesn't show a real distortion. A guest's move off its site may be false too. Orbitals are Kohn–Sham ones at the supercell's one k-point, which misses the band edges, and count from that functional's own valence-band top with no correction for the cell's charge, so they aren't transition levels. The nearest atoms needn't all be bonded.", "host_band_edges_on_r²SCAN's_structure_with_the_mean_potentials_aligned": {"r²SCAN": {"valence_band_top_eV": 0.0, "conduction_band_bottom_eV": 2.1}, "HSE06": {"valence_band_top_eV": -0.67, "conduction_band_bottom_eV": 2.43}}, "host_static_permittivity_in_r²SCAN_principal_values": [10.3, 37.6, 60.6], "r²SCAN": {"moments_and_shares": "within VASP's atomic spheres", "by_charge": {"+5": {"nearest_atoms_Å": {"O": [1.84, 1.88, 1.9, 1.92, 1.92, 1.92]}, "largest_move_of_a_host_atom_Å": 0.63, "the_cell's_moment_μB": 3, "moment_on_the_guest_μB": 2.47, "highest_filled_orbital": {"eV": 0.09, "percent_on_the_guest": 1}, "lowest_empty_orbital": {"eV": 1.27, "percent_on_the_guest": 73}}, "+4": {"nearest_atoms_Å": {"O": [1.8, 1.8, 1.81, 1.82]}, "largest_move_of_a_host_atom_Å": 0.42, "the_cell's_moment_μB": 4, "moment_on_the_guest_μB": 3.22, "highest_filled_orbital": {"eV": 0.22, "percent_on_the_guest": 0}, "lowest_empty_orbital": {"eV": 1.39, "percent_on_the_guest": 82}}, "+3": {"nearest_atoms_Å": {"O": [2.01, 2.02, 2.03, 2.13, 2.16, 2.23]}, "largest_move_of_a_host_atom_Å": 0.4, "the_cell's_moment_μB": 5, "moment_on_the_guest_μB": 4.09, "highest_filled_orbital": {"eV": -0.02, "percent_on_the_guest": 1}, "lowest_empty_orbital": {"eV": 1.96, "percent_on_the_guest": 79}}, "+2": {"nearest_atoms_Å": {"O": [1.99, 2.03, 2.05, 2.14, 2.33]}, "largest_move_of_a_host_atom_Å": 0.31, "the_cell's_moment_μB": 4, "moment_on_the_guest_μB": 3.73, "highest_filled_orbital": {"eV": 1.68, "percent_on_the_guest": 68}, "lowest_empty_orbital": {"eV": 2.31, "percent_on_the_guest": 1}}}}, "HSE06": {"moments_and_shares": "Hirshfeld's and Voronoi's, in our DFT code", "by_charge": {"+6": {"is_settled": false, "nearest_atoms_Å": {"O": [1.85, 1.86, 1.86, 1.86, 1.9, 2.08]}, "largest_move_of_a_host_atom_Å": 0.69, "the_cell's_moment_μB": 4, "moment_on_the_guest_μB": 3.01, "highest_filled_orbital": {"eV": 0.0, "percent_on_the_guest": 0}, "lowest_empty_orbital": {"eV": 1.92, "percent_on_the_guest": 30}}, "+4": {"is_settled": false, "nearest_atoms_Å": {"O": [1.76, 1.77, 1.79, 1.8]}, "largest_move_of_a_host_atom_Å": 0.43, "the_cell's_moment_μB": 4, "moment_on_the_guest_μB": 3.36, "highest_filled_orbital": {"eV": 0.2, "percent_on_the_guest": 0}, "lowest_empty_orbital": {"eV": 2.82, "percent_on_the_guest": 73}}, "+3": {"is_settled": false, "nearest_atoms_Å": {"O": [2.02, 2.04, 2.05, 2.08, 2.1, 2.19]}, "largest_move_of_a_host_atom_Å": 0.44, "the_cell's_moment_μB": 5, "moment_on_the_guest_μB": 4.23, "highest_filled_orbital": {"eV": 0.0, "percent_on_the_guest": 0}, "lowest_empty_orbital": {"eV": 3.24, "percent_on_the_guest": 6}}, "+2": {"is_settled": false, "nearest_atoms_Å": {"O": [2.04, 2.14, 2.14, 2.17, 2.31, 2.53]}, "largest_move_of_a_host_atom_Å": 0.28, "the_cell's_moment_μB": 4, "moment_on_the_guest_μB": 3.68, "highest_filled_orbital": {"eV": 1.35, "percent_on_the_guest": 84}, "lowest_empty_orbital": {"eV": 3.35, "percent_on_the_guest": 0}}, "+1": {"is_settled": false, "nearest_atoms_Å": {"O": [2.09, 2.09, 2.19, 2.22, 2.28, 2.34]}, "largest_move_of_a_host_atom_Å": 0.28, "the_cell's_moment_μB": 3, "moment_on_the_guest_μB": 3.67, "highest_filled_orbital": {"eV": 2.57, "percent_on_the_guest": 0}, "lowest_empty_orbital": {"eV": 3.32, "percent_on_the_guest": 0}}}}, "DD-RSH-CAM": {"moments_and_shares": "Hirshfeld's and Voronoi's, in our DFT code", "by_charge": {"+6": {"is_settled": false, "nearest_atoms_Å": {"O": [2.0, 2.0, 2.0, 2.07, 2.19, 2.24]}, "largest_move_of_a_host_atom_Å": 0.52, "the_cell's_moment_μB": 8, "moment_on_the_guest_μB": 4.47, "highest_filled_orbital": {"eV": -0.07, "percent_on_the_guest": 0}, "lowest_empty_orbital": {"eV": 3.41, "percent_on_the_guest": 4}}, "+3": {"is_settled": false, "nearest_atoms_Å": {"O": [2.04, 2.05, 2.07, 2.07, 2.08, 2.15]}, "largest_move_of_a_host_atom_Å": 0.49, "the_cell's_moment_μB": 5, "moment_on_the_guest_μB": 4.45, "highest_filled_orbital": {"eV": -0.05, "percent_on_the_guest": 0}, "lowest_empty_orbital": {"eV": 4.0, "percent_on_the_guest": 1}}, "+2": {"is_settled": false, "nearest_atoms_Å": {"O": [2.06, 2.17, 2.17, 2.23, 2.29, 2.55]}, "largest_move_of_a_host_atom_Å": 0.32, "the_cell's_moment_μB": 4, "moment_on_the_guest_μB": 3.77, "highest_filled_orbital": {"eV": 0.69, "percent_on_the_guest": 84}, "lowest_empty_orbital": {"eV": 4.08, "percent_on_the_guest": 0}}, "+1": {"is_settled": false, "nearest_atoms_Å": {"O": [2.08, 2.12, 2.19, 2.22, 2.33, 2.44]}, "largest_move_of_a_host_atom_Å": 0.31, "the_cell's_moment_μB": 3, "moment_on_the_guest_μB": 3.76, "highest_filled_orbital": {"eV": 2.75, "percent_on_the_guest": 0}, "lowest_empty_orbital": {"eV": 4.06, "percent_on_the_guest": 0}}}}}, "structure": {"host": {"relaxed_in": "r²SCAN", "relaxed_by": "our DFT code", "cell": {"a": 5.285, "b": 5.195, "c": 7.74, "beta": 91.36}, "sites": [["W", "4e", 0.2458, 0.2352, 0.2141], ["O", "4e", 0.0393, 0.5369, 0.2825], ["O", "4e", 0.2482, 0.1853, 0.494], ["O", "4e", 0.469, 0.5314, 0.7175]], "starting_structure": "a calculated one from the Materials Project"}, "defect_in_r²SCAN": {"supercell_vectors_Å": [[0.0, -10.39, 0.0], [10.571, 0.0, 0.012], [5.093, -5.195, 7.743]], "the_16_nearest_atoms_from_the_guest_by_charge_Å": {"+5": [["O", 0.62, -1.7, -0.36], ["O", 1.49, 0.81, 0.8], ["O", -0.46, -0.89, 1.62], ["O", -0.2, 0.86, -1.7], ["O", -1.81, -0.46, -0.45], ["O", -0.88, 1.42, 0.96], ["W", -2.22, -0.02, 1.76], ["W", 0.62, 2.72, 1.2], ["W", -2.07, -0.02, -2.28], ["W", 0.59, -2.75, 1.34], ["O", 0.8, 3.03, -0.51], ["O", 2.18, -1.56, 1.72], ["O", -0.76, -1.48, -2.8], ["O", 2.29, 1.39, -2.23], ["O", 3.46, -0.41, -0.5], ["O", 1.96, -1.19, -2.76]], "+4": [["O", 0.56, 0.45, -1.65], ["O", -0.03, -0.09, 1.8], ["O", 1.31, -1.25, -0.01], ["O", -0.85, 1.6, 0.18], ["O", -1.93, -0.06, -1.49], ["W", -0.99, 1.59, -2.23], ["W", 1.86, -1.19, -1.9], ["W", -1.27, 1.6, 2.08], ["W", 1.55, -1.17, 2.4], ["O", 0.13, -2.18, -2.18], ["O", 2.59, 0.4, 1.76], ["O", -2.66, 0.49, 1.91], ["O", 0.45, 2.56, 2.36], ["O", 0.48, -2.6, 2.31], ["O", -0.99, -3.4, 0.06], ["O", 3.24, -0.1, -1.67]], "+3": [["O", -0.44, -1.95, 0.24], ["O", -1.4, 0.91, -1.14], ["O", 0.45, 0.93, 1.74], ["O", 1.08, 1.38, -1.21], ["O", 2.09, -0.43, 0.33], ["O", 0.7, -1.07, -1.83], ["W", 2.25, -0.02, -1.92], ["O", -0.5, 2.98, 0.34], ["W", -0.45, 2.71, -1.39], ["W", 2.31, -0.08, 2.1], ["O", -1.93, -1.56, -1.93], ["W", -0.36, -2.79, -1.43], ["O", 0.99, -1.53, 2.58], ["O", -3.14, -0.42, 0.31], ["O", -2.05, 1.42, 2.0], ["O", -1.71, -1.21, 2.55]], "+2": [["O", -0.47, -0.72, -1.8], ["O", 1.5, -0.74, 1.15], ["O", -1.12, -1.22, 1.2], ["O", -0.64, 1.26, 1.6], ["O", -2.2, 0.66, -0.39], ["O", 0.48, 2.49, -0.43], ["W", 0.44, -2.38, 1.31], ["O", 0.52, -2.8, -0.39], ["W", -2.29, 0.34, 1.83], ["O", 2.06, -1.2, -2.02], ["W", -2.29, 0.33, -2.14], ["O", 1.94, 1.8, 1.77], ["O", 3.19, 0.63, -0.35], ["W", 0.4, 3.0, 1.29], ["O", -0.99, 1.78, -2.59], ["O", 1.7, 1.42, -2.57]]}}}, "notes": {"on all the methods": ["Charges from +6 to 0 were calculated, in a supercell of 64 atoms whose images lie 10.4 Å apart. There, at one mean-value k-point, away from Γ, VASP relaxed 146 defect structures with PBEsol, and then, with r²SCAN, the best at each charge that the defect held. A relaxation stops, often at its first step in the second functional, once it is predicted to gain under 4 meV more in the first or 8 meV in the second (16 after its first step), and that gain is counted. One that runs out of steps may have up to 50 meV left. The size correction (after Kumagai and Oba) uses a static permittivity of 10 to 61 by axis. Of the structures in PBEsol, 72 began from random places, at charges of +6, +5, +4, +3, +2 and +1, and 17 of these came to no usable end. Where PBEsol left other forms near the best there, the lowest few were relaxed in r²SCAN too. Last, four in PBEsol began from the best structure of a nearby charge. That stage, with its finds carried to nearby charges, lowered the first supercell's own state by 0.16 eV at +4, 0.09 eV at +3 and 0.20 eV at +2.", "With r²SCAN, VASP also ran the states that are stable or nearly so in a larger supercell, of 160 atoms whose images lie 13.9 Å apart, but not every run there finished and came to rest. So they all keep the first cell's energies.", "Only its likeliest places and some random ones were calculated, so a lower one may have been missed.", "A guest that takes a host atom's site, and leaves that atom between the others, can count as this defect too, but the search often misses such forms. The values aren't compared with those of the two as separate defects, which may cost less.", "Only the nearest neighbours are listed, so longer bonds may be left out.", "Every value leaves out spin–orbit coupling, which in r²SCAN narrows the host's gap by 0.05 eV (2%).", "The host was relaxed with its symmetry kept. On a coarser k-mesh that both codes took, VASP's gap with the supercell's PAW files differs from our DFT code's in HSE06 by −0.182 eV (−5.9%), and in DD-RSH-CAM by −0.275 eV (−7.0%). The conduction-band bottom is set by our DFT code's gap, so depths below it from VASP's cells would change by as much against VASP's own.", "DD-RSH-CAM's share of exact exchange comes from the electronic permittivity in r²SCAN, and wasn't made self-consistent. Fitted to the screening in the random-phase approximation on r²SCAN's bands, its inverse range is 1.33 Å⁻¹.", "The search can still miss a lower structure. In 91 settled defects of a random sample, twelve further random starting structures at each charge that they held lowered the least energy at some Fermi level by over 0.1 eV in 11, in r²SCAN's first supercell. The median of those falls was 0.4 eV (17% of the gap), and the largest 1.9 eV. Counting unstable charges too, 27 of 424 states fell by over 0.1 eV. This record's values include no such further random structures.", "At a charge of +4, +3 and +2, the stage with random starts replaced the search's earlier state, for a gain of under 0.5 eV. That earlier state didn't go on to any larger supercell or hybrid, where it could be the lower. ", "To scale any error here, 0.1 eV is 3.2% of this crystal's gap in HSE06. The tests and other runs of ours that the methods' notes cite mostly used earlier builds of the programs."], "on r²SCAN": ["Aligned by the mean electrostatic potential, HSE06's valence-band top lies 0.67 eV below r²SCAN's, and its conduction-band bottom 0.33 eV above r²SCAN's, whose gap is 2.10 eV with the supercell's settings. Unless it is said below, a deep level stays put while those edges move, so its depth changes by that edge's shift.", "The level (+2/+1) isn't given: a further electron may well be held like the one before it, but this method can't show how deeply. It isn't known whether the defect can turn negative.", "At a charge of +2, with four unpaired electrons and 86% of the atoms' spin on one Fe, it has 5 O at 1.99 to 2.33 Å. At a charge of +3, with five unpaired electrons and 84% of the atoms' spin on one Fe, it has 6 O at 2.01 to 2.23 Å. At a charge of +4, with four unpaired electrons and 84% of the atoms' spin on one Fe, it has 4 O at 1.81 Å. At a charge of +5, with three unpaired electrons and 80% of the atoms' spin on one Fe, it has 6 O at 1.84 to 1.92 Å.", "From its element at 0 K, whatever else that would form, it costs 0.78 eV less.", "At a charge of +4 the defect can capture an electron from the conduction-band bottom, which frees 2.26 eV. The atoms then rearrange, by 18.6 amu^½ Å in mass-weighted distance, and give 1.80 eV to phonons, so the emission peaks at 0.46 eV. Of that relaxation, 0.04 eV is the correction for the cell's size, mostly for the ions' polarisation beyond it. The motion and its forces are only those within the cell. An atom moves by 1.5 Å or more, even to the nearest copy of the final structure. Any error in HSE06's gap passes into these energies. So this capture's relaxation probably includes a step from one well to another, which one pair of parabolas doesn't describe, and no phonon energy, Huang–Rhys factor, barrier or width is given. The two charges' structures weren't found in matching places and orientations, and copies that are alike in the crystal can differ in energy in this supercell at its one k-point. So the final state was relaxed again from its copy nearest the initial structure, and ended 0.13 eV higher. The relaxation above is to the state as first found, and is unsure by at least that difference, which is 7% of it. With the atoms held, the captured electron's level lies near its band as the supercell's own run has that, which needn't be at the edge from which these energies count. So it may be mixed with that band's states, which would weaken the forces, and the phonons' energy, the Huang–Rhys factor and any emission's width aren't settled. This isn't the light of a transition within Fe's own d or f shells, which wasn't calculated. By these energies so much of what the capture frees goes to phonons that it would hardly give light, so its peak is only for information. In our tests of an earlier version of this method in GaN, emission peaks were 0.15 to 0.9 eV too low, or 4 to 26% of its gap.", "Where Fe has a partly filled d or f shell, its levels are less sure, since r²SCAN misplaces such a shell. At a charge of +5 the correction for the cell's size is 1.0 eV. It takes the charge as a point, and hasn't been tested here at so high a charge, so what rests on that state is less sure than usual.", "These further numbers aren't settled. A state at a charge of +6 isn't counted, since a carrier is too loosely held for this method to be trusted on its energy. If it is counted, then by r²SCAN's own states, at +6, +5, +4, +3, +2 and +1, (+6/+5) lies 0.03 eV above the valence-band top, and (+2/+1) lies 0.24 eV inside the conduction band. A carrier in a wide orbital is counted from its band edge there, and moves with it from r²SCAN to HSE06. The energy of so spread an electron depends on the cell. At its one k-point, the perfect crystal's lowest empty level lies 0.39 eV above the conduction-band bottom. The energy of so spread a hole depends on the cell. At its one k-point, the perfect crystal's highest filled level lies 0.14 eV below the valence-band top.", "Whether a charge more negative than +1 is stable isn't known, since that turns on an energy that this method can't give.", "These numbers aren't settled, and are only for information. With the Fermi level at the valence-band top, the formation energy came out at −1.89 eV or less at a charge of +1 and 1.21 eV or less at 0. A bound isn't a run's energy, but that of the next charge with a weakly bound carrier added.", "O₂ is taken as no richer than at 1000 K and 1 bar, and all else is at 0 K. With the Fermi level less than 2.48 eV above the valence-band top its energy is below zero, so it would form until it had pushed the Fermi level back.", "The charge +4 is stable by only 0.02 eV, which is within this method's error, so it may not be stable at all. In such a compound of W, HSE06's gap may be too wide as well as too narrow, and the levels' depths err with it. The edges' error also passes into the formation energies of charged states, and of those with a shallow or localised carrier.", "The search was cut short on the side of more positive charges, so one that isn't counted may be stable near the valence band.", "The chemical potentials rest on energies at 0 K in r²SCAN, by our DFT code, of the elements, the host and any competing phases, each relaxed within its symmetry and searched for lower magnetic states in small cells. Those phases were picked from lists of known and predicted crystals by earlier calculations and learned potentials' estimates, so one may have been missed. Unmeasured cells that seem to be only the host with a little of the guest weren't counted.", "The potentials depend on a compound of which our lists have no measured structure. If it isn't really so stable, the defect would usually cost less."], "on HSE06": ["Our DFT code then relaxed the perfect cell and ten of the defect's structures in HSE06, on the same lattice. The perfect cell's atoms moved by up to 0.07 Å, which gained 0.29 eV, and the defect's structures were given the same moves beforehand. The valence-band top and the gap of 3.17 eV are HSE06's by our DFT code for the crystal's own cell, whose atoms were relaxed likewise, but on a k-mesh and with its symmetry kept. That widened the gap by 0.06 eV.", "At a charge of +6 the last holes include some on the host's atoms, up to 5.7 Å from the guest. Their level of 0.43 eV is hardly deeper, if at all, than that of a hole in the perfect crystal, which we estimate at 0.47 eV. So that charge isn't counted. Whether a charge more positive than +4 is stable isn't known.", "A carrier that is widely spread in r²SCAN isn't shown to be localised in the hybrid. Such an electron's level is less sure, and for interstitial 3d metals in Si has come out too shallow.", "At each structure's end our DFT code searched for a lower electronic state, with the net spin free. The atoms were held in that search, so it can miss a state that is lower only once they have moved. For the states that count it found none more than 0.03 eV lower.", "At a charge of +6 the defect was also relaxed from the structure and spin that it has in DD-RSH-CAM, which gave no clearly lower state that it holds tightly. At a charge of +5 the defect was also relaxed from the structure and spin that it has in DD-RSH-CAM, which gave no clearly lower state that it holds tightly. At a charge of +4 the defect was also relaxed from the structure and spin that it has in DD-RSH-CAM, which gave no clearly lower state that it holds tightly.", "As the Fermi level rises through the gap, the defect's charge seems to go from +6 to +4, then +3, then +2, then +1, then 0. (+6/+4) isn't settled, and came out 0.43 eV above the valence-band top and 2.74 eV below the conduction-band bottom. It takes more than one electron at once (negative U), and there the charge +5 lies 0.50 eV higher. (+4/+3) lies 0.53 eV above the valence-band top and 2.64 eV below the conduction-band bottom. (+3/+2) lies 2.31 eV above the valence-band top and 0.85 eV below the conduction-band bottom. (+2/+1) lies 2.97 eV above the valence-band top and 0.19 eV below the conduction-band bottom. (+1/0) isn't settled: at a charge of 0, a further electron may well be held like the one before it, but this method can't show by how much. It isn't known whether the defect can turn negative.", "Counting from the valence-band top, the study from r²SCAN's energies, in HSE06's gap of 3.10 eV on r²SCAN's structure, has (+5/+4) at 0.80 eV; (+4/+3) at 0.84 eV; (+3/+2) at 2.51 eV; (+2/+1) not settled; (+1/0) not settled. Not all of that study's levels are settled.", "At a charge of +2, with four unpaired electrons and 92% of the atoms' spin on one Fe, it has 5 O at 2.04 to 2.31 Å. At a charge of +3, with five unpaired electrons and 85% of the atoms' spin on one Fe, it has 6 O at 2.02 to 2.19 Å. At a charge of +1, with three unpaired electrons and 74% of the atoms' spin on one Fe, it has 6 O at 2.09 to 2.34 Å. At a charge of +4, with four unpaired electrons and 84% of the atoms' spin on one Fe, it has 4 O at 1.76 to 1.80 Å. At a charge of +6, with four unpaired electrons and 64% of the atoms' spin on one Fe, it has 6 O at 1.85 to 2.08 Å.", "The defect's own relaxation in HSE06 gained 0.48 eV at +6, 0.16 eV at +5, 0.13 eV at +4, 0.08 eV at +3, 0.09 eV at +2 and 0.14 eV at +1.", "The following capture's numbers are only for information, and aren't settled, since one of its two states isn't counted as stable. At a charge of +6 the defect can capture an electron from the conduction-band bottom, which frees 2.24 eV. The atoms then move, by 3.9 amu^½ Å in mass-weighted distance, and give 0.31 eV to phonons, so the emission peaks at 1.93 eV. By the forces that set off that motion, the phonons' mean energy is 79 meV, and so the Huang–Rhys factor is 3.9. That makes the band 0.37 eV wide at half its height in the cold, and 0.39 eV at 300 K. The two states' parabolas cross 3.0 eV up, which is the classical barrier to capture without light. Any error in HSE06's gap passes into these energies. This capture is at the level (+6/+5), 0.92 eV above the valence-band top and 2.24 eV below the conduction-band bottom. That isn't among the levels above, since the state at a charge of +5 misses being stable by 0.50 eV where it comes nearest. In that state, with three unpaired electrons and 83% of the atoms' spin on one Fe, it has 6 O at 1.85 to 1.94 Å.", "Where Fe has a partly filled d or f shell, its levels are less sure, since its starting structures and spins come from semilocal functionals, and a hybrid too can misplace such a shell. At a charge of +6 the correction for the cell's size is 0.0 eV. It takes the charge as a point, and hasn't been tested here at so high a charge, so what rests on that state is less sure than usual. The search stops at a charge of +6, though the defect may have more electrons to lose. So a level may be missing where the Fermi level is low.", "In such a compound of W, HSE06's gap may be too wide as well as too narrow, and the levels' depths err with it.", "The search can miss holes that are trapped on separate anions, and the hybrid was given a further start for them only where its notes say so, on one choice of atoms. So a state with several holes may lie lower than any here, by some tenths of an eV or more, which would move or add levels on the valence band's side."], "on DD-RSH-CAM": ["Our DFT code then relaxed the perfect cell and nine of the defect's structures in DD-RSH-CAM, on the same lattice. The perfect cell's atoms moved by up to 0.17 Å, which gained 1.23 eV, and the defect's structures were given the same moves beforehand. The valence-band top and the gap of 3.86 eV are DD-RSH-CAM's by our DFT code for the crystal's own cell, whose atoms were relaxed likewise, but on a k-mesh and with its symmetry kept. That narrowed the gap by 0.04 eV. DD-RSH-CAM's share of exact exchange falls from 100% at short range to 19% at long range, which is the inverse of the crystal's electronic permittivity, and is half way between at 0.4 Å. Where a band edge is made of d levels whose shell isn't full, DD-RSH-CAM's gap can be far too wide: by 1 to 3 eV in the monoxides from MnO to NiO (Liu et al., 2020, J. Phys.: Condens. Matter 32, 015502). In our tests it is 0.7 eV too wide in TiO₂, whose shell is empty, and in LiCoO₂, whose cobalt has no moment, it is 6.5 eV where HSE06 gives 4.2.", "At a charge of +6 the last holes include some on the host's atoms, up to 5.4 Å from the guest. Their level of 1.15 eV is hardly deeper, if at all, than that of a hole in the perfect crystal, which we estimate at 1.31 eV. So that charge isn't counted. Whether a charge more positive than +3 is stable isn't known.", "A carrier that is widely spread in r²SCAN isn't shown to be localised in the hybrid. Such an electron's level is less sure, and for interstitial 3d metals in Si has come out too shallow.", "At each structure's end our DFT code searched for a lower electronic state, with the net spin free. The atoms were held in that search, so it can miss a state that is lower only once they have moved. At a charge of +6 the state that counts is that search's, with eight unpaired electrons, and lies 0.08 eV below the state with four unpaired electrons from which the search began, which is part of its gain on relaxing. At a charge of +5 the state that counts is that search's, with seven unpaired electrons, and lies 0.06 eV below the state with three unpaired electrons from which the search began, which is part of its gain on relaxing. At a charge of +4 the state that counts is that search's, with six unpaired electrons, and lies 1.89 eV below the state with two unpaired electrons from which the search began, which is part of its gain on relaxing.", "At a charge of +6 the defect was also relaxed from the structure and spin that it has in HSE06, which gave the state that counts, whose gain on relaxing is from there. At a charge of +5 the defect was also relaxed from the structure and spin that it has in HSE06, which gave no clearly lower state that it holds tightly.", "As the Fermi level rises through the gap, the defect's charge seems to go from +6 to +3, then +2, then +1, then 0. (+6/+3) isn't settled, and came out 1.15 eV above the valence-band top and 2.71 eV below the conduction-band bottom. It takes more than one electron at once (negative U), and there the charge +5 lies 0.26 eV higher and +4 lies 0.16 eV higher. (+3/+2) lies 3.13 eV above the valence-band top and 0.73 eV below the conduction-band bottom. (+2/+1) lies 3.42 eV above the valence-band top and 0.44 eV below the conduction-band bottom. (+1/0) isn't settled: at a charge of 0, a further electron may well be held like the one before it, but this method can't show by how much. It isn't known whether the defect can turn negative.", "Counting from the valence-band top, the study from r²SCAN's energies, in HSE06's gap of 3.1 eV, has (+5/+4) at 0.80 eV; (+4/+3) at 0.84 eV; (+3/+2) at 2.51 eV; (+2/+1) not settled; (+1/0) not settled. That puts (+5/+4) 2.30 eV, (+4/+3) 2.26 eV and (+3/+2) 0.60 eV below HSE06's conduction-band bottom. Not all of that study's levels are settled.", "At a charge of +2, with four unpaired electrons and 94% of the atoms' spin on one Fe, it has 5 O at 2.06 to 2.29 Å. At a charge of +3, with five unpaired electrons and 89% of the atoms' spin on one Fe, it has 6 O at 2.04 to 2.15 Å. At a charge of +1, with three unpaired electrons and 74% of the atoms' spin on one Fe, it has 6 O at 2.08 to 2.44 Å. At a charge of +6, with eight unpaired electrons and 54% of the atoms' spin on one Fe, it has 6 O at 2.00 to 2.24 Å.", "The defect's own relaxation in DD-RSH-CAM gained 2.01 eV at +6, 2.08 eV at +5, 3.01 eV at +4, 0.35 eV at +3, 0.20 eV at +2 and 0.23 eV at +1.", "The following capture's numbers are only for information, and aren't settled, since one of its two states isn't counted as stable. At a charge of +6 the defect can capture an electron from the conduction-band bottom, which frees 2.45 eV. The atoms then move, by 8.3 amu^½ Å in mass-weighted distance, and give 0.81 eV to phonons, so the emission peaks at 1.64 eV. By the forces that set off that motion, the phonons' mean energy is 62 meV, and so the Huang–Rhys factor is 13. That makes the band 0.53 eV wide at half its height in the cold, and 0.58 eV at 300 K. The two states' parabolas cross 0.82 eV up, which is the classical barrier to capture without light. Any error in DD-RSH-CAM's gap passes into these energies. This capture is at the level (+6/+5), 1.41 eV above the valence-band top and 2.45 eV below the conduction-band bottom. That isn't among the levels above, since the state at a charge of +5 misses being stable by 0.26 eV where it comes nearest. In that state, with seven unpaired electrons and 62% of the atoms' spin on one Fe, it has 6 O at 1.93 to 2.19 Å.", "Where Fe has a partly filled d or f shell, its levels are less sure, since its starting structures and spins come from semilocal functionals, and a hybrid too can misplace such a shell. At a charge of +6 the correction for the cell's size is 0.5 eV. It takes the charge as a point, and hasn't been tested here at so high a charge, so what rests on that state is less sure than usual. The search stops at a charge of +6, though the defect may have more electrons to lose. So a level may be missing where the Fermi level is low.", "The search can miss holes that are trapped on separate anions, and the hybrid was given a further start for them only where its notes say so, on one choice of atoms. So a state with several holes may lie lower than any here, by some tenths of an eV or more, which would move or add levels on the valence band's side."]}, "run_times": ["HSE06 single point, with a search for lower states, in our DFT code, 2 runs (64 to 65 atoms): 432 to 2,597 s each on 8 vCPUs (AMD EPYC, Intel Xeon).", "HSE06 relaxation, with a search for lower states, in our DFT code, 12 runs (64 to 65 atoms): 259 to 3,316 s each on 8 vCPUs (AMD EPYC, Intel Xeon).", "HSE06 band edges of the host in our DFT code (16 atoms): 20 s on 16 vCPUs (AMD EPYC).", "HSE06 relaxation of the host's own cell in our DFT code (16 atoms): 77 s on 8 vCPUs (AMD EPYC).", "HSE06 band edges of the host in our DFT code (16 atoms): 58 s on 8 vCPUs (Intel Xeon).", "DD-RSH-CAM single point, with a search for lower states, in our DFT code, 2 runs (64 to 65 atoms): 435 to 1,703 s each on 8 vCPUs (AMD EPYC, Intel Xeon).", "DD-RSH-CAM relaxation, with a search for lower states, in our DFT code, 12 runs (64 to 65 atoms): 727 to 11,113 s each on 8 vCPUs (AMD EPYC, Intel Xeon).", "DD-RSH-CAM band edges of the host in our DFT code (16 atoms): 30 s on 16 vCPUs (AMD EPYC).", "DD-RSH-CAM relaxation of the host's own cell in our DFT code (16 atoms): 395 s on 8 vCPUs (Intel Xeon).", "DD-RSH-CAM band edges of the host in our DFT code (16 atoms): 154 s on 8 vCPUs (Intel Xeon).", "HSE06 single point of a reference in our DFT code (1 atoms): 72 s on 8 vCPUs (AMD EPYC).", "r²SCAN single point, with a search for lower states, in our DFT code, 5 runs (64 to 65 atoms): 38 to 367 s each on 8 vCPUs (AMD EPYC, Intel Xeon).", "r²SCAN single point of a reference in our DFT code (1 atoms): 8 s on 8 vCPUs (AMD EPYC)."]}